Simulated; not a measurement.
{"case": "Tl in place of Ge or Si at the interface of Si₀.₅Ge₀.₅ on Ge(001)", "method": "The results below are calculated by density functional theory, and not measured. Each follows the name of its functional. The learned potential PET-MAD relaxed 181 starting structures. From its lowest and displacements of the best, r²SCAN in our DFT code (PAW, 500 eV, Gaussian smearing of 0.1 eV) relaxed 23 to 0.02 eV/Å on a shifted 3×3 k-mesh, and gave the listed sites' values on 7×7. The cell keeps the clean superlattice's size. HSE06, also in our DFT code, ran on the whole cell at r²SCAN's structures. Its value is its difference from r²SCAN on 3×3, added to r²SCAN's. Taking that on 2×2 instead moves the energies and shifts that are given by up to 0.02 eV. Band edges are the bulk crystal's in the same functional, placed in the cell by the potential at its atoms. For the lower density, only each region's lowest site, and any undistorted rival of a distorted one, were relaxed again by r²SCAN in a wider cell, with spin where they had it and values on 4×4. The meshes leave a change of under about 0.03 eV between the densities unresolved. A site has spin only where a moment is given. Nothing has spin–orbit coupling.", "check_against_measurements": "Eight partition energies, of B, P and As between Si or Ge and SiGe and of Be and Zn at junctions on GaAs and InP, were compared with values worked out from measured concentrations, after scaling to the measured alloy where that differed. r²SCAN had the preferred side right in all eight and missed them by 0.05 eV (root mean square), and HSE06 by 0.07 eV, against 0.12 eV for guessing no preference. Arsenic was tested only against Ge, and the values on Si are means over two ordered alloys, of which that with 25% Ge gave P no preference. No measurement tested the segregation energies to the interface itself, the shifts, the offsets, any interstitial, any other dopant or host, or any other sort of junction.", "numerical_checks": "In 13 cases at such junctions, r²SCAN single points in VASP came within 0.02 eV of our DFT code's for one segregation energy each and any shift, and a finer k-mesh moved those by up to 0.02 eV. A longer search found no lower site for that energy. In eight more, with Li, Na, Cu, Br, Tl, Pb, Sc and Cd, r²SCAN in VASP came within 0.03 eV.", "limits": "This is one ordered interface at 0 K, with one dopant atom in each cell. It has no steps, dislocations, vacancies, clusters or second phases, which can dominate a real sample, and nothing tests whether so much of the dopant would dissolve.", "interface": "Calculated figures here are r²SCAN's, unless another method is named. The cell is a coherent (001) superlattice of 28 Å of Ge and 27 Å of Si₀.₅Ge₀.₅, in the diamond structure, at r²SCAN's lattice constant of Ge (a = 5.676 Å). The Si₀.₅Ge₀.₅ is stretched by 2.3% in the plane. The Si₀.₅Ge₀.₅ is an ordered stand-in for the random alloy, in which every atom has two Ge and two Si neighbours. In r²SCAN the clean cell has a gap of only 0.28 eV on a k-mesh through Γ, so a small shift of the bands can move charge between the layers. The atoms and the period were relaxed in r²SCAN from the ideal lattice's sites. No intermixed or stepped interface was tried, and there are no dislocations.", "definitions": "The segregation energy is that of the cell with Tl on the lowest site found at the interface, less that with it on the lowest found in one side's interior, both in place of Ge or Si. It is negative where the dopant prefers the interface, which reaches from about 3.7 Å under the boundary to 2.7 Å over it. The boundary is the height at which Ge, below, meets Si₀.₅Ge₀.₅. The energies in sites count from that lowest site at the interface. Every cell is neutral and has one dopant, so in an interior too the dopants form a sheet. Its carriers can pass to the other side, 1 to 2 nm away, so that reference isn't a bulk crystal's at a set Fermi level. The shift is the rise that the dopant gives to the bands of Si₀.₅Ge₀.₅ against those of Ge, from the electrostatic potential at each side's deep atoms, followed along its slope to the boundary. Only one of the cell's two interfaces is doped. An offset is the edge of Si₀.₅Ge₀.₅ less that of Ge. Tl was also tried as an interstitial, with DFT only where the potential put that near the lowest. Sites that replace different atoms are compared at the chemical potentials that the crystals Ge and SiGe set.", "warnings": ["The alloy is one ordered arrangement. In r²SCAN two such alloys on Si departed from a steady trend with Ge by about 0.1 eV in the conduction offset and 0.06 eV in donors' energies, so smaller values needn't have a random alloy's sign."], "dopant_density_in_1e14_per_cm2": 1.55, "segregation_energy_eV": {"from the interior of Ge": {"r2SCAN": 0.02, "HSE06": 0.01}, "from the interior of Si₀.₅Ge₀.₅": {"r2SCAN": -0.2, "HSE06": -0.21}}, "band_offset_shift_eV": {"r2SCAN": null, "HSE06": null}, "lowest_site_at_the_interface": {"relaxed_in": "r2SCAN", "place": "the third atomic layer of Ge", "sort": "in place of Ge", "height_over_the_boundary_A": -3.5, "neighbours": "4 Ge at 2.59 to 2.60 Å", "replaces_atom": 71}, "partition_energy_eV": {"inside Si₀.₅Ge₀.₅ less inside Ge": {"r2SCAN": 0.22, "HSE06": 0.22}}, "band_offsets_eV": {"r2SCAN": {"clean": {"valence": -0.09, "conduction": -0.13}}, "HSE06": {"clean": {"valence": -0.11, "conduction": -0.23}}}, "at_a_lower_density_in_r2SCAN": {"dopant_density_in_1e14_per_cm2": 0.78, "segregation_energy_eV": {"from the interior of Ge": 0.03, "from the interior of Si₀.₅Ge₀.₅": -0.12}, "band_offset_shift_eV": null, "neighbours_at_the_interface": "4 Ge at 2.59 to 2.61 Å"}, "sites": [{"relaxed_in": "r2SCAN", "place": "the interior of Ge", "sort": "in place of Ge", "height_over_the_boundary_A": -14.9, "neighbours": "4 Ge at 2.59 Å", "replaces_atom": 37, "counts_as_the_interface": false, "energy_eV": {"r2SCAN": -0.02, "HSE06": -0.01}}, {"relaxed_in": "r2SCAN", "place": "the sixth atomic layer of Ge", "sort": "in place of Ge", "height_over_the_boundary_A": -7.8, "neighbours": "4 Ge at 2.59 Å", "replaces_atom": 57, "counts_as_the_interface": false, "energy_eV": {"r2SCAN": -0.01}}, {"relaxed_in": "r2SCAN", "place": "the third atomic layer of Ge", "sort": "in place of Ge", "height_over_the_boundary_A": -3.5, "neighbours": "4 Ge at 2.59 to 2.60 Å", "replaces_atom": 71, "counts_as_the_interface": true, "energy_eV": {"r2SCAN": 0.0, "HSE06": 0.0}, "band_offset_shift_eV": {"r2SCAN": null, "HSE06": null}}, {"relaxed_in": "r2SCAN", "place": "the second atomic layer of Ge", "sort": "in place of Ge", "height_over_the_boundary_A": -2.1, "neighbours": "4 Ge at 2.58 to 2.60 Å", "replaces_atom": 75, "counts_as_the_interface": true, "energy_eV": {"r2SCAN": 0.01, "HSE06": 0.01}, "band_offset_shift_eV": {"r2SCAN": null, "HSE06": null}}, {"relaxed_in": "r2SCAN", "place": "the first atomic layer of Ge", "sort": "in place of Ge", "height_over_the_boundary_A": -0.6, "neighbours": "1 Si at 2.53 Å and 3 Ge at 2.58 to 2.61 Å", "replaces_atom": 77, "counts_as_the_interface": true, "energy_eV": {"r2SCAN": 0.07}, "band_offset_shift_eV": {"r2SCAN": null}}, {"relaxed_in": "r2SCAN", "place": "the first atomic layer of Si₀.₅Ge₀.₅", "sort": "in place of Ge", "height_over_the_boundary_A": 0.7, "neighbours": "1 Si at 2.53 Å and 3 Ge at 2.59 to 2.60 Å", "replaces_atom": 81, "counts_as_the_interface": true, "energy_eV": {"r2SCAN": 0.12}, "band_offset_shift_eV": {"r2SCAN": null}}, {"relaxed_in": "r2SCAN", "place": "the interior of Si₀.₅Ge₀.₅", "sort": "in place of Si", "height_over_the_boundary_A": 13.0, "neighbours": "2 Si at 2.54 Å and 2 Ge at 2.61 Å", "replaces_atom": 119, "counts_as_the_interface": false, "energy_eV": {"r2SCAN": 0.2, "HSE06": 0.21}}, {"relaxed_in": "r2SCAN", "place": "the interior of Si₀.₅Ge₀.₅", "sort": "in place of Ge", "height_over_the_boundary_A": 13.0, "neighbours": "2 Si at 2.54 Å and 2 Ge at 2.60 Å", "replaces_atom": 117, "counts_as_the_interface": false, "energy_eV": {"r2SCAN": 0.25}}], "change_in_an_electrons_potential_energy": {"about": "In r²SCAN, with the dopant on that lowest site: the median over the other atoms in slices of 4 Å, against the deep atoms of Ge.", "height_over_the_boundary_A": [-26, -22, -18, -13, -10, -6, -2, 2, 6, 10, 14, 18, 23, 26], "eV": [-0.02, -0.02, -0.02, 0.0, 0.01, 0.06, 0.1, 0.06, 0.05, 0.03, 0.01, 0.0, -0.01, -0.02]}, "why_null": ["For r²SCAN's shift, HSE06's shift, the lower density's shift and a shift in sites: the doped cell has a partly filled band or bent bands, so that the shift depends on where it's read."], "structures": {"about": "Cartesian positions in Å, both relaxed in r²SCAN. The doped one has the lowest site at the interface, and began from PET-MAD's relaxed structure. Atoms count from 1.", "cell": [[8.0271, 0.0, 0.0], [0.0, 8.0271, 0.0], [0.0, 0.0, 55.6562]], "boundary_z": 28.35, "clean": ["Ge 0.008 -0.032 0.708", "Ge 4.022 3.981 0.708", "Ge 4.005 0.029 0.694", "Ge -0.008 4.042 0.694", "Ge 2.010 0.008 2.128", "Ge 6.024 4.022 2.128", "Ge 6.017 -0.009 2.113", "Ge 2.004 4.005 2.113", "Ge 1.998 2.010 3.546", "Ge 6.011 6.024 3.546", "Ge 2.015 6.017 3.530", "Ge 6.029 2.003 3.531", "Ge 4.017 2.008 4.949", "Ge 0.003 6.022 4.949", "Ge 4.010 6.019 4.964", "Ge -0.004 2.006 4.964", "Ge 0.001 -0.003 6.376", "Ge 4.015 4.010 6.376", "Ge 4.012 0.004 6.374", "Ge -0.001 4.017 6.374", "Ge 2.007 0.002 7.794", "Ge 6.021 4.015 7.794", "Ge 6.020 -0.001 7.792", "Ge 2.006 4.013 7.792", "Ge 2.006 2.008 9.213", "Ge 6.019 6.021 9.213", "Ge 2.008 6.020 9.210", "Ge 6.022 2.007 9.210", "Ge 4.015 2.008 10.629", "Ge 0.001 6.021 10.629", "Ge 4.013 6.021 10.631", "Ge 0.000 2.008 10.631", "Ge 0.000 0.001 12.048", "Ge 4.014 4.014 12.048", "Ge 4.014 0.002 12.049", "Ge 0.001 4.015 12.049", "Ge 2.007 0.002 13.467", "Ge 6.021 4.015 13.467", "Ge 6.021 0.001 13.467", "Ge 2.008 4.015 13.467", "Ge 2.007 2.008 14.886", "Ge 6.021 6.022 14.885", "Ge 2.008 6.022 14.885", "Ge 6.021 2.008 14.885", "Ge 4.014 2.008 16.304", "Ge 0.001 6.021 16.304", "Ge 4.014 6.022 16.304", "Ge 0.001 2.009 16.304", "Ge 0.000 0.002 17.721", "Ge 4.014 4.016 17.721", "Ge 4.015 0.002 17.723", "Ge 0.001 4.015 17.724", "Ge 2.006 0.002 19.140", "Ge 6.019 4.015 19.140", "Ge 6.023 0.002 19.142", "Ge 2.009 4.016 19.142", "Ge 2.008 2.008 20.558", "Ge 6.022 6.021 20.558", "Ge 2.007 6.023 20.560", "Ge 6.021 2.010 20.560", "Ge 4.013 2.005 21.979", "Ge 0.000 6.018 21.978", "Ge 4.016 6.025 21.976", "Ge 0.002 2.012 21.976", "Ge -0.003 0.003 23.388", "Ge 4.011 4.016 23.388", "Ge 4.018 0.000 23.404", "Ge 0.004 4.013 23.403", "Ge 1.999 -0.002 24.807", "Ge 6.013 4.011 24.807", "Ge 6.030 0.005 24.822", "Ge 2.016 4.018 24.821", "Ge 2.011 2.000 26.224", "Ge 6.025 6.013 26.224", "Ge 2.005 6.030 26.239", "Ge 6.018 2.016 26.239", "Ge 4.007 1.978 27.658", "Ge -0.007 5.991 27.659", "Ge 4.023 6.053 27.644", "Ge 0.010 2.039 27.644", "Ge -0.031 0.010 29.034", "Ge 3.982 4.023 29.034", "Si 4.040 -0.006 29.048", "Si 0.026 4.007 29.048", "Ge 2.024 -0.031 30.397", "Ge 6.037 3.982 30.397", "Si 6.000 0.026 30.411", "Si 1.986 4.040 30.411", "Ge 2.036 2.024 31.762", "Ge 6.049 6.037 31.763", "Si 1.978 6.001 31.776", "Si 5.992 1.987 31.776", "Si 4.031 1.984 33.140", "Si 0.017 5.998 33.140", "Ge 3.994 6.042 33.127", "Ge -0.020 2.029 33.127", "Ge -0.025 -0.020 34.498", "Ge 3.989 3.993 34.498", "Si 4.034 0.017 34.499", "Si 0.020 4.031 34.499", "Ge 2.027 -0.025 35.862", "Ge 6.040 3.989 35.862", "Si 5.998 0.020 35.864", "Si 1.985 4.033 35.864", "Ge 2.028 2.027 37.227", "Ge 6.042 6.040 37.227", "Si 1.984 5.998 37.229", "Si 5.997 1.986 37.229", "Si 4.032 1.985 38.594", "Si 0.019 5.999 38.593", "Ge 3.991 6.041 38.592", "Ge -0.023 2.028 38.591", "Ge -0.024 -0.022 39.957", "Ge 3.990 3.991 39.958", "Si 4.032 0.019 39.957", "Si 0.019 4.033 39.957", "Ge 2.026 -0.023 41.322", "Ge 6.041 3.991 41.322", "Si 5.998 0.020 41.322", "Si 1.984 4.034 41.322", "Ge 2.027 2.028 42.687", "Ge 6.040 6.042 42.687", "Si 1.984 5.999 42.687", "Si 5.998 1.985 42.686", "Si 4.032 1.986 44.051", "Si 0.019 5.999 44.052", "Ge 3.990 6.041 44.051", "Ge -0.024 2.028 44.051", "Ge -0.023 -0.023 45.417", "Ge 3.990 3.991 45.417", "Si 4.032 0.020 45.415", "Si 0.018 4.034 45.415", "Ge 2.028 -0.022 46.781", "Ge 6.041 3.992 46.782", "Si 5.997 0.020 46.780", "Si 1.983 4.034 46.780", "Ge 2.026 2.029 48.146", "Ge 6.039 6.043 48.146", "Si 1.984 5.998 48.144", "Si 5.998 1.985 48.144", "Si 4.033 1.988 49.509", "Si 0.019 6.002 49.509", "Ge 3.988 6.038 49.511", "Ge -0.025 2.025 49.510", "Ge -0.021 -0.023 50.881", "Ge 3.993 3.990 50.882", "Si 4.030 0.021 50.868", "Si 0.016 4.034 50.868", "Ge 2.034 -0.018 52.246", "Ge 6.048 3.996 52.246", "Si 5.991 0.019 52.233", "Si 1.977 4.032 52.233", "Ge 2.022 2.038 53.612", "Ge 6.037 6.051 53.611", "Si 1.986 5.993 53.598", "Si 5.999 1.980 53.598", "Si 4.039 2.013 54.960", "Si 0.026 6.026 54.961", "Ge 3.981 6.011 54.974", "Ge -0.033 1.997 54.974"], "doped": ["Ge 0.000 -0.032 0.716", "Ge 4.013 3.982 0.717", "Ge 3.996 0.030 0.702", "Ge -0.017 4.043 0.702", "Ge 2.001 0.008 2.134", "Ge 6.015 4.021 2.134", "Ge 6.008 -0.009 2.118", "Ge 1.994 4.005 2.119", "Ge 1.988 2.010 3.549", "Ge 6.001 6.023 3.549", "Ge 2.005 6.016 3.534", "Ge 6.019 2.002 3.533", "Ge 4.007 2.006 4.949", "Ge -0.007 6.021 4.949", "Ge 4.000 6.018 4.965", "Ge -0.014 2.004 4.965", "Ge -0.010 -0.005 6.375", "Ge 4.005 4.008 6.374", "Ge 4.002 0.002 6.373", "Ge -0.013 4.016 6.371", "Ge 1.996 -0.001 7.791", "Ge 6.010 4.012 7.791", "Ge 6.009 -0.004 7.790", "Ge 1.995 4.010 7.786", "Ge 1.994 2.006 9.206", "Ge 6.008 6.018 9.209", "Ge 1.997 6.015 9.204", "Ge 6.011 2.004 9.207", "Ge 4.001 2.005 10.622", "Ge -0.009 6.015 10.622", "Ge 4.000 6.015 10.624", "Ge -0.010 2.005 10.624", "Ge -0.006 -0.004 12.036", "Ge 4.002 4.010 12.043", "Ge 3.999 -0.003 12.036", "Ge -0.009 4.011 12.043", "Ge 1.996 -0.004 13.459", "Ge 6.010 4.010 13.458", "Ge 6.010 -0.004 13.442", "Ge 1.996 4.009 13.463", "Ge 1.998 2.000 14.879", "Ge 6.011 6.024 14.864", "Ge 1.998 6.018 14.879", "Ge 6.012 1.995 14.864", "Ge 4.012 1.994 16.287", "Ge -0.017 6.023 16.287", "Ge 4.012 6.024 16.288", "Ge -0.017 1.995 16.287", "Ge -0.011 -0.005 17.716", "Ge 4.026 4.009 17.686", "Ge 4.010 -0.004 17.718", "Ge -0.027 4.009 17.687", "Ge 1.998 -0.004 19.135", "Ge 6.012 4.009 19.136", "Ge 6.014 -0.003 19.148", "Ge 2.000 4.010 19.056", "Ge 2.002 2.044 20.498", "Ge 6.014 6.012 20.565", "Ge 2.001 5.975 20.500", "Ge 6.014 2.007 20.567", "Ge 3.974 2.017 21.957", "Ge 0.024 5.996 21.957", "Ge 3.977 6.004 21.956", "Ge 0.026 2.024 21.955", "Ge 0.082 -0.003 23.305", "Ge 4.009 4.011 23.413", "Ge 3.932 -0.004 23.324", "Ge -0.005 4.008 23.429", "Ge 1.995 -0.004 24.812", "Ge 6.006 4.011 24.865", "Tl 6.029 0.013 24.858", "Ge 2.010 4.017 24.850", "Ge 2.006 1.996 26.259", "Ge 6.023 5.929 26.355", "Ge 2.001 6.031 26.273", "Ge 6.015 2.105 26.378", "Ge 3.986 2.008 27.737", "Ge 0.005 5.962 27.737", "Ge 4.006 6.026 27.720", "Ge 0.023 2.071 27.726", "Ge -0.033 0.010 29.082", "Ge 3.938 4.025 29.143", "Si 4.032 -0.005 29.098", "Si 0.058 4.009 29.160", "Ge 2.018 -0.029 30.455", "Ge 6.030 3.985 30.457", "Si 5.996 0.029 30.460", "Si 1.981 4.044 30.541", "Ge 2.031 2.010 31.846", "Ge 6.044 6.043 31.820", "Si 1.974 6.020 31.862", "Si 5.986 1.987 31.833", "Si 4.032 1.981 33.207", "Si 0.006 6.008 33.208", "Ge 3.995 6.053 33.195", "Ge -0.031 2.026 33.193", "Ge -0.037 -0.016 34.567", "Ge 3.986 3.997 34.554", "Si 4.034 0.021 34.569", "Si 0.013 4.034 34.556", "Ge 2.020 -0.021 35.919", "Ge 6.034 3.992 35.919", "Si 5.992 0.024 35.934", "Si 1.980 4.037 35.917", "Ge 2.022 2.031 37.280", "Ge 6.036 6.041 37.285", "Si 1.978 6.001 37.282", "Si 5.991 1.992 37.288", "Si 4.025 1.990 38.646", "Si 0.014 6.001 38.646", "Ge 3.983 6.043 38.644", "Ge -0.027 2.033 38.644", "Ge -0.029 -0.019 40.004", "Ge 3.982 3.995 40.008", "Si 4.026 0.022 40.005", "Si 0.014 4.036 40.008", "Ge 2.021 -0.020 41.367", "Ge 6.034 3.994 41.367", "Si 5.992 0.023 41.366", "Si 1.978 4.037 41.370", "Ge 2.021 2.030 42.729", "Ge 6.034 6.045 42.728", "Si 1.978 6.003 42.729", "Si 5.992 1.988 42.728", "Si 4.026 1.989 44.090", "Si 0.012 6.003 44.090", "Ge 3.984 6.045 44.090", "Ge -0.030 2.030 44.090", "Ge -0.030 -0.019 45.452", "Ge 3.984 3.994 45.451", "Si 4.025 0.023 45.450", "Si 0.012 4.036 45.450", "Ge 2.021 -0.019 46.813", "Ge 6.035 3.994 46.813", "Si 5.990 0.023 46.812", "Si 1.977 4.036 46.811", "Ge 2.019 2.032 48.174", "Ge 6.033 6.045 48.174", "Si 1.977 6.001 48.172", "Si 5.991 1.988 48.172", "Si 4.026 1.991 49.534", "Si 0.012 6.004 49.533", "Ge 3.981 6.041 49.535", "Ge -0.032 2.028 49.535", "Ge -0.028 -0.021 50.902", "Ge 3.985 3.993 50.902", "Si 4.022 0.023 50.889", "Si 0.009 4.037 50.889", "Ge 2.027 -0.016 52.264", "Ge 6.041 3.997 52.264", "Si 5.983 0.020 52.250", "Si 1.970 4.034 52.250", "Ge 2.015 2.039 53.626", "Ge 6.028 6.052 53.626", "Si 1.978 5.994 53.612", "Si 5.991 1.981 53.612", "Si 4.031 2.014 54.971", "Si 0.018 6.027 54.971", "Ge 3.973 6.011 54.985", "Ge -0.040 1.998 54.985"]}, "run_times": ["r²SCAN relaxation in our DFT code, 24 runs (160 atoms): 175 to 613 s each on 16 vCPUs (AMD EPYC, Intel Xeon).", "search of the dopant's sites with the learned potential PET-MAD (160 atoms): 525 s on 16 vCPUs (AMD EPYC).", "r²SCAN single point in our DFT code, 12 runs (2 to 160 atoms): 6 to 175 s each on 16 vCPUs (AMD EPYC).", "r²SCAN single point in our DFT code, 17 runs (160 atoms): 190 to 479 s each on 32 vCPUs (AMD EPYC).", "HSE06 single point in our DFT code, 5 runs (160 atoms): 188 to 356 s each on 60 vCPUs (AMD EPYC, Intel Xeon).", "HSE06 single point in our DFT code, 5 runs (160 atoms): 115 to 156 s each on 32 vCPUs (AMD EPYC).", "HSE06 single point in our DFT code, 2 runs (2 to 8 atoms): 15 to 19 s each on 16 vCPUs (AMD EPYC).", "r²SCAN relaxation in our DFT code, 4 runs (320 atoms): 155 to 411 s each on 32 vCPUs (AMD EPYC).", "r²SCAN single point in our DFT code, 4 runs (320 atoms): 485 to 798 s each on 60 vCPUs (Intel Xeon).", "r²SCAN band edges of a bulk crystal in our DFT code, 4 runs (2 to 8 atoms): 4 to 16 s each on 16 vCPUs (AMD EPYC).", "HSE06 band edges of a bulk crystal in our DFT code, 2 runs (2 to 8 atoms): 6 to 23 s each on 16 vCPUs (AMD EPYC)."]}